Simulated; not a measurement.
{"formula": "Hf6AlSn", "space_group": "P4/mmm", "property": "Bader charges", "method": {"name": "r²SCAN, with Bader's analysis of the density", "program": "our DFT code", "known_error": "In our tests on over 100 crystals, our DFT code's and VASP's mean charges of an element differed by 0.01 e in the median, and by about 0.3 e at most, in perchlorates, where our DFT code's match a calculation with all the electrons."}, "notes": ["Sites are numbered by element in the order of the structure's list, and are given only where an element's atoms differ by 0.05 e or more.", "A Bader charge is not an oxidation state: in a salt it's usually smaller, and in an alloy it also counts how the atoms share the space.", "Our own script averages the atoms' charges, and gives any maximum of the density on a bond between two like atoms of a non-metal or metalloid to those atoms.", "Electrons between the atoms, as in an electride, count as an atom's unless the density has a maximum there.", "The values leave out spin–orbit coupling."], "structure": {"cell": {"a": 4.344, "c": 8.837}, "sites": [["Hf", "1a", 0, 0, 0], ["Hf", "1b", 0, 0, 0.5], ["Hf", "4i", 0, 0.5, 0.242], ["Al", "1c", 0.5, 0.5, 0], ["Sn", "1d", 0.5, 0.5, 0.5]], "relaxed_in": "r²SCAN", "starting_structure": "a calculated one from the Alexandria database"}, "values": {"mean_charges_e": {"Hf": 0.41, "Al": -0.94, "Sn": -1.51}, "charges_of_unlike_sites_e": {"Hf1": 0.31, "Hf2": 0.56, "Hf3": 0.4}, "mean_basin_volumes_Å3": {"Hf": 19.5, "Al": 21.4, "Sn": 28.2}}, "ground_state": {"method": "r²SCAN", "program": "our DFT code", "energy_above_hull_meV_per_atom": 38, "magnetic_order": "none"}, "run_times": {"this_property": ["Our DFT code, r²SCAN single point with Bader charges (8 atoms, 512 k-points): 33 s on 4 vCPUs (AMD EPYC)."]}}